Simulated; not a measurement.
{"formula": "Cs2KGdF6", "space_group": "I4/m", "property": "relaxed structure and formation energy", "method": {"name": "r²SCAN", "program": "dft", "known_error": "On oxides and halides in our tests, it missed measured formation enthalpies by 0.07 eV per atom and volumes by 1% on average. Its competing phases and elements may have used any of our builds. Put on one zero, their energies agreed within 0.13 meV per atom in nine of ten, but about one magnetic run in fifty ended in another state."}, "notes": ["A learned potential took the relaxation's first steps, and DFT finished it. No distortion of lower symmetry was looked for, except any that an order of spins or orbitals brings, so the crystal may be unstable against one.", "The hull is built from a list of measured and predicted phases of these elements, in the same method. Most of those were relaxed by a learned potential and then loosely by DFT, which in a few left the potential's cell as it was.", "A label such as F1 counts that element's sites, in the structure's order.", "The formation energy is relative to bcc Cs, bcc K, ferromagnetic hcp Gd and F₂ molecules.", "The gap of a halide in r²SCAN is typically 25 to 35% too narrow, by our tests.", "r²SCAN can choose the wrong magnetic order, or give one to a crystal that really has none."], "caution": "Some of these results are doubtful; see the notes after them.", "values": {"formation_energy_eV_per_atom": -3.546, "energy_above_hull_meV_per_atom": 0, "cohesive_energy_eV_per_atom": 4.7, "band_gap_eV": 6.32, "gap_is_direct": false, "least_direct_gap_eV": 6.54, "density_g_per_cm3": 4.46, "volume_Å3_per_atom": 21.43, "magnetic_order": "ferromagnetic", "kind_of_order_is_decided_in_this_method": false, "net_moment_μB_per_formula_unit": 7.0, "dimensions_of_bonding": 3, "is_polar": false, "nearest_neighbours_Å": {"Gd–F": 2.22, "K–F": 2.58, "Cs–F": 3.09}, "neighbours": {"Cs": "12 F (4 at 3.09, 4 at 3.34 and 4 at 3.69 Å) [distorted CsF₁₂ cuboctahedron]", "K": "6 F (4 at 2.58 and 2 at 2.59 Å) [KF₆ octahedron]", "Gd": "6 F at 2.22 Å [GdF₆ octahedron]", "F1": "1 Gd at 2.22 Å, 1 K at 2.59 Å and 4 Cs at 3.34 Å", "F2": "1 Gd at 2.22 Å, 1 K at 2.58 Å and 4 Cs (2 at 3.09 and 2 at 3.69 Å)"}, "lowest_mixture_of_other_formulas": [{"formula": "Cs2GdF5", "space_group": "Pnma", "share_of_atoms": 0.8, "formation_energy_eV_per_atom": -3.685, "structure_is_by_analogy": true}, {"formula": "KF", "space_group": "Fm-3m", "share_of_atoms": 0.2, "formation_energy_eV_per_atom": -2.929, "structure_is_from": "the Materials Project"}], "energy_above_that_mixture_meV_per_atom": -13}, "structure": {"cell": {"a": 6.675, "c": 9.617}, "sites": [["Cs", "4d", 0, 0.5, 0.25], ["K", "2a", 0, 0, 0], ["Gd", "2b", 0, 0, 0.5], ["F", "4e", 0, 0, 0.2693], ["F", "8h", 0.2242, 0.3154, 0]], "relaxed_in": "r²SCAN", "before_relaxation": {"source": "a calculated one from the Open Quantum Materials Database", "space_group": "P-1", "cell": {"a": 6.542, "b": 6.544, "c": 6.567, "alpha": 60.19, "beta": 60.18, "gamma": 89.92}, "sites": [["Cs", "2i", 0.2508, 0.7506, 0.4999], ["K", "1a", 0, 0, 0], ["Gd", "1e", 0.5, 0.5, 0], ["F", "2i", 0.2225, 0.6893, 0.0127], ["F", "2i", 0.2741, 0.2607, 0.4685], ["F", "2i", 0.3033, 0.2281, 0.0019]]}}, "notes_on_the_results": {"notes": ["The lowest orders that were compared lie within 1 meV per magnetic atom of each other, so in this method the crystal would order only below about 10 K, if at all, unless other pairs of spins couple more strongly.", "The crystal's relaxation began in space group P-1 with 10 atoms in the primitive cell, and ended within 0.03 Å of the higher symmetry of space group I4/m.", "Another structure of this formula, one from OQMD in space group P-1, is level with the crystal, and has nearly the same volume.", "The magnetic order is undecided, since the lowest states are too close to rank with confidence.", "The band gap runs from the top of the valence bands at Γ in the majority spin to the bottom of the conduction bands at the zone-boundary point k = (0, 0, 1) in the other. The least direct gap within one spin lies at Γ. Here k is in the reciprocal axes of the conventional cell."]}, "run_times": {"relaxation_and_ground_state": ["The learned potential PET-OMat, first guess at the structure, which DFT may not use (10 atoms): 9 s on 4 vCPUs (AMD EPYC).", "r²SCAN single point, 5 runs (10 atoms, spin-polarised): from 5 s (3×3×3 k-mesh, light settings) to 18 s (48 k-points) on 4 vCPUs, summing to 57 s.", "r²SCAN single point, 3 runs (20 atoms, 18 k-points, spin-polarised, light settings): 5 to 12 s each on 16 vCPUs, summing to 24 s.", "r²SCAN relaxation, 4 runs (spin-polarised): from 11 s (10 atoms, 6×6×6 k-mesh, 2 steps) to 40 s (10 atoms, 48 k-points, 8 steps) on 16 vCPUs, summing to 1.7 min.", "r²SCAN single point with band energies, 2 runs (10 atoms, 6×6×6 k-mesh, spin-polarised): 22 s (bands at 35 k-points) and 54 s (bands at 113 k-points) on 16 vCPUs (Intel Xeon).", "Together these used 58 vCPU-minutes."]}}